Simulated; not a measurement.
{"formula": "Cs3AgCd2F9", "space_group": "P-3m1", "property": "relaxed structure and formation energy", "method": {"name": "r²SCAN", "program": "dft", "known_error": "On oxides and halides in our tests, it missed measured formation enthalpies by 0.07 eV per atom and volumes by 1% on average. Its competing phases and elements may have used any of our builds. Put on one zero, their energies agreed within 0.13 meV per atom in nine of ten, but about one magnetic run in fifty ended in another state."}, "notes": ["A learned potential took the relaxation's first steps, and DFT finished it. No distortion of lower symmetry was looked for, except any that an order of spins or orbitals brings, so the crystal may be unstable against one.", "The hull is built from a list of measured and predicted phases of these elements, in the same method. Most of those were relaxed by a learned potential and then loosely by DFT, which in a few left the potential's cell as it was.", "In our tests the cohesive energies of 22 transition metals missed by 0.4 eV per atom on average, and a compound carries its elements' errors in proportion.", "The states at the Fermi level are averaged over about 0.1 eV.", "A label such as Cs1 counts that element's sites, in the structure's order.", "The formation energy is relative to bcc Cs, fcc Ag, hcp Cd and F₂ molecules.", "Our list of phases has no other structure of this formula, so none was compared.", "Without a U, r²SCAN can turn an insulating oxide or halide with moments into a metal.", "r²SCAN can give a metal moments that are too large, or that the real one lacks, and can choose the wrong order."], "caution": "Some of these results are doubtful; see the notes after them.", "values": {"formation_energy_eV_per_atom": -2.486, "energy_above_hull_meV_per_atom": 29, "cohesive_energy_eV_per_atom": 3.48, "band_gap_eV": 0.0, "states_at_fermi_level_per_eV_per_atom": 0.19, "unenhanced_sommerfeld_coefficient_mJ_per_K2_per_mol_of_atoms": 0.46, "density_g_per_cm3": 5.61, "volume_Å3_per_atom": 17.8, "magnetic_order": "ferromagnetic", "kind_of_order_is_decided_in_this_method": false, "net_moment_μB_per_formula_unit": 1.0, "dimensions_of_bonding": 3, "is_polar": false, "nearest_neighbours_Å": {"Cd–F": 2.23, "Ag–F": 2.24, "Cs–F": 3.13}, "neighbours": {"Cs1": "12 F at 3.16 Å [CsF₁₂ cuboctahedron]", "Cs2": "12 F (3 at 3.13, 6 at 3.16 and 3 at 3.18 Å) [CsF₁₂ cuboctahedron]", "Ag": "6 F at 2.24 Å [AgF₆ octahedron]", "Cd": "6 F at 2.23 Å [CdF₆ octahedron]", "F1": "2 Cd at 2.23 Å (180° apart) and 4 Cs (2 at 3.16 and 2 at 3.18 Å)", "F2": "1 Cd at 2.23 Å, 1 Ag at 2.24 Å (Cd–F–Ag 180°) and 4 Cs (1 at 3.13 and 3 at 3.16 Å)"}, "shortest_distances_of_other_pairs_Å": {"Cs–Cd": 3.85, "Cs–Ag": 3.86}, "lowest_mixture_of_other_formulas": [{"formula": "CsCdF3", "space_group": "Pm-3m", "share_of_atoms": 0.667, "formation_energy_eV_per_atom": -2.729, "structure_is_from": "the Materials Project"}, {"formula": "CsAgF3", "space_group": "I4/mcm", "share_of_atoms": 0.333, "formation_energy_eV_per_atom": -2.085, "structure_is_from": "the Materials Project"}], "energy_above_that_mixture_meV_per_atom": 29}, "structure": {"cell": {"a": 6.313, "c": 7.738}, "sites": [["Cs", "1a", 0, 0, 0], ["Cs", "2d", "1/3", "2/3", 0.3366], ["Ag", "1b", 0, 0, 0.5], ["Cd", "2d", "1/3", "2/3", 0.8338], ["F", "3e", 0.5, 0, 0], ["F", "6i", 0.1675, 0.8325, 0.667]], "relaxed_in": "r²SCAN", "before_relaxation": {"source": "a calculated one from the Alexandria database", "space_group": "P-3m1", "cell": {"a": 6.429, "c": 7.885}, "sites": [["Cs", "1a", 0, 0, 0], ["Cs", "2d", "1/3", "2/3", 0.3369], ["Ag", "1b", 0, 0, 0.5], ["Cd", "2d", "1/3", "2/3", 0.834], ["F", "3e", 0.5, 0, 0], ["F", "6i", 0.1677, 0.8323, 0.6673]]}}, "notes_on_the_results": {"notes": ["Through its 6 F, Ag shares corners with 6 Cd. Through its 6 F, Cd shares corners with 3 Ag and 3 Cd (Cd–F–Cd 180°). That count leaves out Cs.", "The magnetic order is undecided, since the lowest states are too close to rank with confidence.", "The Ag ions lie on a symmetry axis and, by a rough count from the net moment, may have their d level partly filled. Uniform strains that split it led to no clearly lower state, but no run started from a Jahn–Teller distortion that alternates from ion to ion. So r²SCAN could have missed a gap that needs such a distortion, or an order of the orbitals or charges.", "Its Fermi level lies about 0.2 eV below a gap of about 3.1 eV, with 1 hole between them for every 15 atoms."]}, "run_times": {"relaxation_and_ground_state": ["The learned potential PET-MAD, first guess at the structure, which DFT may not use (15 atoms): 12 s on 4 vCPUs (Intel Xeon).", "r²SCAN single point, 7 runs (15 atoms): from 13 s (36 k-points, spin-polarised) to 34 s (4×4×4 k-mesh, spin-polarised, light settings) on 4 vCPUs (Intel Xeon), summing to 2.6 min.", "r²SCAN single point, 8 runs (spin-polarised): from 9 s (30 atoms, 72 k-points, light settings) to 99 s (60 atoms, 48 k-points, light settings) on 16 vCPUs, summing to 3.8 min.", "r²SCAN relaxation (15 atoms, 144 k-points, spin-polarised, 5 steps): 19 s on 16 vCPUs (Intel Xeon).", "r²SCAN single point with band energies, 2 runs (15 atoms, 486 k-points, spin-polarised): 29 s (bands at 18 k-points) and 42 s (bands at 117 k-points) on 16 vCPUs (Intel Xeon).", "Together these used 96 vCPU-minutes."]}}